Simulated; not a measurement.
{"formula": "Cd2SnO4", "space_group": "Pbam", "property": "relaxed structure and ground state", "method": {"name": "r²SCAN", "program": "VASP 6.6.1", "in_general": "The crystal is relaxed with density functional theory in VASP, a plane-wave PAW code, using r²SCAN, a meta-GGA functional, with spin. DFT starts from a learned potential's guess (PET-MAD or PET-OMat) where that lies near the starting structure, and from the starting structure too where the guess goes far. A few collinear magnetic orders are tried wherever a moment survives, and the relaxation keeps the starting symmetry unless such an order lowers it. All this is at 0 K, for perfectly ordered crystals, without zero-point energy, spin–orbit coupling, a Hubbard U or long-range dispersion forces. VASP gives the energies, forces and stresses, and our own optimiser moves the atoms and the cell, with the stress corrected for the finite cutoff."}, "structure": {"cell": {"a": 5.586, "b": 9.94, "c": 3.2}, "sites": [["Cd", "4g", 0.0601, 0.3233, 0], ["Sn", "2b", 0, 0, 0.5], ["O", "4g", 0.2346, 0.0406, 0], ["O", "4h", 0.1358, 0.8081, 0.5]], "relaxed_in": "r²SCAN", "starting_structure": "a measured one from the Crystallography Open Database", "before_relaxation": {"space_group": "Pbam", "cell": {"a": 5.546, "b": 9.888, "c": 3.193}, "sites": [["Cd", "4g", 0.058, 0.32, 0], ["Sn", "2b", 0, 0, 0.5], ["O", "4g", 0.21, 0.05, 0], ["O", "4h", 0.13, 0.81, 0.5]]}}, "values": {"volume_Å3_per_atom": 12.69, "density_g_per_cm3": 7.62, "formation_energy_eV_per_atom": -1.548, "cohesive_energy_eV_per_atom": 3.92, "band_gap_eV": 1.11, "least_direct_gap_eV": 1.13, "magnetic_order": "none"}, "measured": ["Measured at an unlisted temperature: a = 5.546 Å, b = 9.888 Å and c = 3.193 Å (Trömel, Zeitschrift für anorganische und allgemeine Chemie 371, 237, 1969; COD 1522049). The relaxed volume is 1.5% larger. In the measured cell, the relaxed fractional coordinates put every atom within 0.17 Å of its measured place."], "notes_on_the_results": {"notes": ["Relaxed Cd₂SnO₄: space group Pbam, 14 atoms in the primitive cell, 12.69 Å³ per atom, 7.62 g/cm³", "Neighbours: Cd has 7 O (6 at 2.27 to 2.45 and 1 at 2.97 Å). Sn has 6 O (2 at 2.05 and 4 at 2.11 Å) [SnO₆ octahedron, angles 81 to 99°]. O1 has 2 Sn at 2.11 Å and 3 Cd (1 at 2.27, 1 at 2.45 and 1 at 2.97 Å). O2 has 1 Sn at 2.05 Å and 4 Cd at 2.34 Å. The shortest Cd–Cd distance is 3.15 Å, Sn–Sn 3.20 Å and Cd–Sn 3.42 Å.", "DFT ends in this structure both from the starting structure and from a learned potential's guess.", "Formation energy: −1.548 eV per atom, from hcp Cd (space group P6_3/mmc), grey Sn (space group Fd-3m) and O₂ molecules.", "Magnetism: no moments survive from a start with parallel spins.", "Band gap (r²SCAN): 1.11 eV, indirect, from the zone-boundary point k = (0, 0, 0.5) to Γ. The least direct gap is 1.13 eV, at Γ. Here k is in the reciprocal axes of the conventional cell."]}, "run_times": {"this_calculation": ["VASP, r²SCAN single point, 3 runs (14 atoms): from 3.6 min (24 k-points, spin-polarised, light settings) to 4.2 min (112 k-points) on 4 vCPUs (AMD EPYC), summing to 12 min.", "The learned potential PET-OMat, finite-difference Hessian to precondition DFT's relaxation, 2 runs (14 atoms): 10 s each on 4 vCPUs (AMD EPYC).", "VASP, r²SCAN relaxation, 2 runs (14 atoms, 24 k-points): 3.8 min (2 steps) and 7.9 min (5 steps) on 4 vCPUs (AMD EPYC).", "VASP, r²SCAN single point with band energies (14 atoms, 60 k-points, bands at 118 k-points): 13 min on 4 vCPUs (AMD EPYC).", "Together these used 2.5 vCPU-hours."]}}